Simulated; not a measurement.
{"formula": "BaGaH5", "space_group": "P2_1", "property": "electronic permittivity and Born charges", "method": {"name": "HSE06 perturbation theory, with the ions held, on the structure from r²SCAN", "program": "dft", "known_error": "In our tests of HSE06 on 19 crystals without moments, the electronic permittivity was typically 2% from the measured one, and at worst 35% too low."}, "notes": ["The indices and the reflectance, at normal incidence, hold well below the gap and above the vibrations, and the polarisability is by Clausius and Mossotti's relation. A single permittivity is a mean over directions, and the single index and the reflectance follow from the mean electronic permittivity. The principal indices are listed lowest first, and the birefringence is their spread.", "Tensors have x along a and y in the plane of a and b, and a Born tensor is that of the atom at its site's listed position, with a row for each direction of the field. An element's sites are numbered in the structure's order.", "The structure's stability wasn't tested in HSE06.", "The remaining notes are on the crystal's structure and ground state.", "The gap in r²SCAN is typically 20 to 30% too narrow, by our tests."], "structure": {"cell": {"a": 4.991, "b": 4.564, "c": 8.623, "beta": 90.03}, "sites": [["Ba", "2a", 0.2491, 0, 0.3375], ["Ga", "2a", 0.2514, 0.0892, 0.8586], ["H", "2a", -0.0037, 0.9839, 0.7627], ["H", "2a", 0.2477, 0.9724, 0.0283], ["H", "2a", 0.2507, 0.4965, 0.5162], ["H", "2a", 0.2513, 0.4359, 0.8415], ["H", "2a", 0.4894, 0.4842, 0.2333]], "relaxed_in": "r²SCAN", "starting_structure": "a calculated one from the Materials Project"}, "values": {"electronic_permittivity": 3.64, "refractive_index": 1.91, "principal_refractive_indices": [1.899, 1.912, 1.916], "birefringence": 0.017, "reflectance_below_the_gap": 0.098, "electronic_polarisability_Å3_per_formula_unit": 11.0, "electronic_permittivity_tensor": [[3.67, 0, 0], [0, 3.66, 0], [0, 0, 3.61]], "born_charges_e": [{"site": "Ba", "mean": 2.39, "tensor": [[2.44, 0, -0.01], [0, 2.44, 0.05], [0, 0.03, 2.29]]}, {"site": "Ga", "mean": 1.57, "tensor": [[1.58, 0, 0.01], [0, 1.5, -0.03], [0, -0.09, 1.63]]}, {"site": "H1", "mean": -0.74, "tensor": [[-0.85, -0.13, -0.3], [-0.11, -0.74, -0.07], [-0.24, -0.06, -0.62]]}, {"site": "H2", "mean": -0.68, "tensor": [[-0.47, 0, 0], [0, -0.48, 0.16], [0, 0.16, -1.1]]}, {"site": "H3", "mean": -1.1, "tensor": [[-1.15, 0, 0], [0, -1.1, 0.06], [0, 0.02, -1.05]]}, {"site": "H4", "mean": -0.71, "tensor": [[-0.71, 0, 0], [0, -0.88, 0.11], [0, 0.1, -0.54]]}, {"site": "H5", "mean": -0.73, "tensor": [[-0.85, -0.13, 0.29], [-0.11, -0.74, 0.07], [0.23, 0.06, -0.61]]}]}, "ground_state": {"method": "r²SCAN", "program": "dft", "energy_above_hull_meV_per_atom": 0, "magnetic_order": "none"}, "notes_on_the_results": {"notes": ["The remaining notes are on the crystal's structure and ground state.", "The crystal's structure is within 0.1 Å of space group Pmn2_1."]}, "run_times": {"this_property": ["HSE06 single point (14 atoms, 18 k-points): 11 s on 16 vCPUs (AMD EPYC).", "HSE06 DFPT permittivity and Born charges with their ground state (14 atoms, 18 k-points, further k-points of its own for the field's response): 37 s on 16 vCPUs (AMD EPYC).", "Together these used 13 vCPU-minutes."]}}